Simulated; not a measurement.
{"property": "formation energy and charge levels of a defect in a 2D semiconductor or insulator", "host": "monolayer MoSi₂N₄ (MoSi₂N₄ type (α₁))", "formula": "MoSi2N4", "defect": "a vacancy on an inner site of N", "symbol": "v_N(inner)", "series": ["Atoms on an inner site of N, in monolayer MoSi₂N₄, with what is put in changing", "Monolayers with a vacancy on the site of an anion, with the host changing"], "method": "Plane-wave PAW DFT in our DFT code, on a free-standing monolayer that repeats only in its plane, with no symmetry and no vibrations. r²SCAN+rVV10 made 70 rough relaxations in a cell of 112 sites at one k-point, from different sites, remade bonds, random moves and net spins, and from the lowest neutral shapes among 120 relaxations in the learned potential PET-MAD and in another. r²SCAN+rVV10 relaxed the lowest few at each charge in the main cell of 252 sites at Γ, and HSE06, which has no dispersion here, relaxed the lowest few of those, and each charge's shape at the next. r²SCAN+rVV10 also tried HSE06's lowest. rev-vdW-DF2 relaxed only r²SCAN+rVV10's lowest, or failing that HSE06's. Each of these three functionals has its own lattice, which is held. Forces were brought under 0.025 eV/Å. The charges from −2 to +2 were tried. The screened hybrid is a single point on HSE06's structure. It is r²SCAN with a share of exact exchange that follows the sheet's calculated screening, from 10% at short range to 100% at long range. Spin–orbit coupling is only in the values that name it, which are single points with any moment along the normal. Each listed charge's lowest state in the main cell was tested by our DFT code's search for lower electronic states. A charged cell is corrected to a lone defect by our own form of the dielectric-slab correction (after Komsa and others, Phys. Rev. X 4, 031044), with r²SCAN+rVV10's static polarisabilities and the far atoms' potentials.", "lab_check_and_known_error": "This kind missed its lab check for levels, sites and ionisation energies, and passed it for the type of doping. The levels were measured by tunnelling in Mo and W dichalcogenides on substrates, while these sheets are free, and are themselves uncertain by 0.1 to 0.35 eV. With spin–orbit shifts added, HSE06's one-electron levels missed 21 measured depths by 0.30 eV on average (14% of the gap, against a mark of 10%), mostly by being shallower, and ordered 87% of clearly different pairs rightly. Its charge transition levels missed 12 by 0.29 eV (15%), the screened hybrid's by 0.27 (14%), and both ordered only 55% rightly. HSE06 had the measured type of doping in 24 of 26 cases, and the site, shape or spin in 10 of 14, some of them measured on thicker crystals, and two hosts' ionisation energies missed by 3% on average. Before doubtful measurements were set aside those were 25 of 29, 10 of 15 and, for three hosts, 6%. No formation energy was checked against a measurement. In r²SCAN+rVV10, and mostly in Mo and W dichalcogenides, a cell about twice as large moved formation energies and levels by 0.02 eV on average (under 1% of the mean energy or gap), though a shallow carrier's can move by 0.2. In that functional VASP repeated 49 formation energies to 0.02 eV on average (0.7% of their mean size), and 99 levels to under 0.01 eV (0.3% of the gap). In 59 cases from across this kind, a search with three times the starts found an HSE06 state that was over 0.1 eV lower (4% of a typical gap) at 10 of 195 charges, by up to 0.85 eV, though at none in a Mo or W dichalcogenide.", "definitions": "A defect counts as named while its guests stay near their sites and no other atom leaves its own by most of a bond. Other defects of the same atoms, such as swaps, weren't searched in full. Charge transition levels are thermodynamic, between the lowest shapes and spins found at each charge, and include the weakly screened energy of charging a sheet in vacuum. Of the band gaps, only the screened hybrid's and G₀W₀'s have that energy too, so a level just beyond another method's edge (a negative depth) can be inside a free sheet's gap. The screened hybrid's depths can be a few tenths of an eV too large, as its gap is mostly wider than G₀W₀'s and lacks spin–orbit coupling. A substrate or a dielectric would narrow the gap, and make donors and acceptors shallower. A carrier spreads over the cell if its mean weight on the outer half of the atoms is over 60% of that on all. A charge that is only such a carrier isn't counted, and a method that doesn't hold a charge has no value for its levels. A defect that is positive at mid-gap acts as a donor, and one that is negative as an acceptor, while a neutral one may still be a deep trap. There two charges are given where a level lies within 0.1 eV, and a neutral defect's spread carrier counts as given up. The screening length is 2π times the in-plane polarisability. One-electron levels are Kohn–Sham eigenvalues above that method's valence band, aligned by the far atoms with no charge correction. They're among the ten bands on either side of the last filled one, less those that spread over the cell. Without spin or spin–orbit coupling each holds two electrons. HSE06's solid reservoirs have r²SCAN+rVV10's cells, which are scaled to its own minimum unless they hold layers, chains or molecules. In a limit that is rich in one of the host's elements, the monolayer sets the other's, and no further compound is considered. A method in which the monolayer is unstable against its elements has no such limits. Heights count from the bent sheet, and nearest atoms are in Å from the defect's middle, with z along the normal. Moments are Hirshfeld's. A small v is a vacancy.", "notes": ["At the charge +2, r²SCAN+rVV10 didn't hold a further hole at the defect.", "In HSE06 the level to the charge -2 lies well inside the conduction band, and isn't listed."], "host_values": {"lattice_constants_Å": {"HSE06": [2.883], "r²SCAN+rVV10": [2.89], "rev-vdW-DF2": [2.903]}, "bonds_in_HSE06_Å": {"Si–N": [1.73, 1.74], "Mo–N": [2.07]}, "band_gap_eV": {"HSE06": 2.28, "screened hybrid": 2.85, "r²SCAN+rVV10": 1.9, "rev-vdW-DF2": 1.77, "r²SCAN+rVV10 with spin–orbit coupling": 1.9, "G₀W₀ from r²SCAN, on HSE06's structure": 2.65}, "valence_band_from_the_vacuum_eV": {"HSE06": -5.79, "screened hybrid": -6.03, "r²SCAN+rVV10": -5.47, "rev-vdW-DF2": -5.58, "r²SCAN+rVV10 with spin–orbit coupling": -5.47}, "static_screening_length_in_r²SCAN+rVV10_Å": 49.4, "formation_energy_eV_per_formula_unit": {"HSE06": -7.01, "r²SCAN+rVV10": -7.9, "rev-vdW-DF2": -7.17}}, "formation_energy_when_neutral_eV": {"from N₂ gas": {"HSE06": 4.11, "r²SCAN+rVV10": 4.46, "rev-vdW-DF2": 4.22}}, "charge_with_the_Fermi_level_at_mid_gap": {"HSE06": "0", "screened hybrid": "0", "r²SCAN+rVV10": "0", "rev-vdW-DF2": "0"}, "charges_stable_within_the_gap": {"HSE06": [1, 0, -1], "screened hybrid": [1, 0, -1]}, "charge_transition_levels": [{"transition": "(+1/0)", "from_the_vacuum_eV": {"HSE06": -4.95, "screened hybrid": -4.9, "r²SCAN+rVV10": -4.87, "rev-vdW-DF2": -5.03, "r²SCAN+rVV10 with spin–orbit coupling": -4.87}, "above_the_valence_band_eV": {"HSE06": 0.85, "screened hybrid": 1.12, "r²SCAN+rVV10": 0.61, "rev-vdW-DF2": 0.55, "r²SCAN+rVV10 with spin–orbit coupling": 0.61}, "below_the_conduction_band_eV": {"HSE06": 1.44, "screened hybrid": 1.72, "r²SCAN+rVV10": 1.3, "rev-vdW-DF2": 1.21, "r²SCAN+rVV10 with spin–orbit coupling": 1.29}}, {"transition": "(0/-1)", "from_the_vacuum_eV": {"HSE06": -4.14, "screened hybrid": -4.1, "r²SCAN+rVV10": -4.05, "rev-vdW-DF2": -4.2, "r²SCAN+rVV10 with spin–orbit coupling": -4.05}, "above_the_valence_band_eV": {"HSE06": 1.65, "screened hybrid": 1.93, "r²SCAN+rVV10": 1.42, "rev-vdW-DF2": 1.38, "r²SCAN+rVV10 with spin–orbit coupling": 1.42}, "below_the_conduction_band_eV": {"HSE06": 0.63, "screened hybrid": 0.92, "r²SCAN+rVV10": 0.48, "rev-vdW-DF2": 0.39, "r²SCAN+rVV10 with spin–orbit coupling": 0.48}}], "agreement_of_the_methods": "HSE06, r²SCAN+rVV10 and rev-vdW-DF2 agree on the sign of the formation energy from the elements, and span 0.35 eV, or 8% of the largest. HSE06, screened hybrid, r²SCAN+rVV10 and rev-vdW-DF2 agree on its charge at mid-gap. From the vacuum, the 4 functionals' (+1/0) levels span 0.16 eV, or 7% of HSE06's gap. From the vacuum, the 4 functionals' (0/-1) levels span 0.15 eV, or 7% of HSE06's gap.", "states": [{"charge": 1, "method": "HSE06", "net_spin_μB": 0, "structure": "A site of N is empty, and around it Mo–N is 2.06 Å, against 2.07 Å in the perfect sheet.", "one_electron_levels_in_the_gap_eV": {"HSE06": ["1.62 (×2): empty, 67% on Mo, 27% on N, 6% on Si"], "r²SCAN+rVV10 with spin–orbit coupling": ["1.04 (×2): empty", "1.10 (×2): empty", "1.89 (×2): empty"]}, "charge_correction_eV": 1.1, "nearest_atoms": ["Si 0.00 0.00 2.90", "Mo -1.44 0.83 0.00", "Mo 0.00 -1.67 0.00", "Mo 1.45 0.83 0.00", "N 0.00 0.00 -1.21", "N 0.00 1.65 3.42", "N 1.43 -0.82 3.42", "N -1.43 -0.82 3.42", "N -1.44 2.48 1.23", "N 1.44 2.48 1.23", "N -2.87 0.01 1.23", "N 1.43 -2.49 1.23", "N 2.87 0.01 1.23", "N -1.43 -2.49 1.23"]}, {"charge": 0, "method": "HSE06", "net_spin_μB": 1, "structure": "A site of N is empty, and around it Mo–N is 2.07 Å, against 2.07 Å in the perfect sheet.", "largest_moments_μB": ["Mo 0.58", "Mo 0.14", "Mo 0.13"], "one_electron_levels_in_the_gap_eV": {"HSE06": ["0.72: up, filled, 65% on Mo, 28% on N, 7% on Si", "1.78: up, empty, 66% on Mo, 26% on N, 8% on Si", "1.96: down, empty, 66% on Mo, 26% on N, 8% on Si", "2.20: down, empty, 65% on Mo, 27% on N, 8% on Si"], "r²SCAN+rVV10 with spin–orbit coupling": ["0.80: filled", "1.26: empty", "1.41: empty", "1.63: empty"]}, "nearest_atoms": ["Si -0.03 -0.01 2.74", "Mo -0.02 -1.66 0.03", "Mo -1.45 0.81 0.03", "Mo 1.48 0.85 -0.03", "N 0.01 0.01 -1.19", "N 1.40 -0.82 3.37", "N 0.00 1.62 3.37", "N -1.43 -0.83 3.43", "N -1.45 2.49 1.22", "N 1.43 -2.50 1.22", "N -1.45 -2.50 1.24", "N -2.89 0.00 1.24", "N 2.90 0.01 1.21", "N 1.46 2.50 1.21"], "next_states_found": [{"higher_by_eV": {"HSE06": 0.36}, "net_spin_μB": 1, "structure": "One Si lies 1.14 Å outwards from a site of Si, with 3 N at 1.76 Å. A site of N is empty, and around it Mo–N is 2.05 Å, against 2.07 Å in the perfect sheet. Those two sites are 1.74 Å apart, one above the other."}]}, {"charge": -1, "method": "HSE06", "net_spin_μB": 2, "structure": "A site of N is empty, and around it Mo–N is 2.07 Å, against 2.07 Å in the perfect sheet.", "largest_moments_μB": ["Mo 0.56", "Mo 0.56", "Mo 0.55", "Si 0.08"], "one_electron_levels_in_the_gap_eV": {"HSE06": ["0.89 (×2): up, filled, 64% on Mo, 27% on N, 9% on Si"], "r²SCAN+rVV10 with spin–orbit coupling": ["0.92: filled", "0.97: filled", "1.85: empty", "1.88: empty"]}, "charge_correction_eV": 1.1, "nearest_atoms": ["Si 0.00 0.00 2.57", "Mo -1.46 0.85 0.02", "Mo 0.00 -1.69 0.02", "Mo 1.47 0.85 0.02", "N 0.00 0.00 -1.17", "N 1.40 -0.81 3.36", "N 0.00 1.62 3.36", "N -1.40 -0.81 3.36", "N -1.46 2.52 1.23", "N 1.45 -2.52 1.23", "N 2.91 0.01 1.23", "N 1.46 2.52 1.23", "N -2.91 0.01 1.23", "N -1.45 -2.52 1.23"], "next_states_found": [{"higher_by_eV": {"HSE06": 0.19}, "net_spin_μB": 0, "structure": "A site of N is empty, and around it Mo–N is 2.07 Å, against 2.07 Å in the perfect sheet. Of the host's atoms, these have drawn together: Mo–Si from 3.40 to 3.02 Å and Mo–Si from 3.40 to 3.03 Å. Its moments are opposed (a broken-symmetry state), so this isn't a true gap between multiplets."}]}], "lowest_neutral_shapes_of_the_search": [{"method": "r²SCAN+rVV10, roughly, in the small cell", "above_the_lowest_eV": 0.0, "net_spin_μB": 1, "structure": "A site of N is empty, and around it Mo–N is 2.07 Å, against 2.08 Å in the perfect sheet."}, {"method": "r²SCAN+rVV10, roughly, in the small cell", "above_the_lowest_eV": 0.22, "net_spin_μB": 1, "structure": "One Si lies 1.13 Å outwards from a site of Si, with 3 N at 1.76 Å. A site of N is empty, and around it Mo–N is 2.06 Å, against 2.08 Å in the perfect sheet. Those two sites are 1.74 Å apart, one above the other."}], "run_times": ["r²SCAN+rVV10 single point in our DFT code (112 atoms): 21 s on 4 vCPUs (AMD EPYC).", "r²SCAN+rVV10 rough relaxations of the search, up to eight in turn, in our DFT code, 17 runs (111 atoms): 38 to 4,661 s each on 4 vCPUs (AMD EPYC, Intel Xeon).", "relaxations with a learned potential, and not DFT (111 atoms): 10 s on one shared H100.", "relaxations with the learned potential PET-MAD, and not DFT (111 atoms): 144 s on 16 vCPUs (Intel Xeon).", "r²SCAN+rVV10 single point in our DFT code, 6 runs (251 to 252 atoms): 46 to 269 s each on 16 vCPUs (AMD EPYC, Intel Xeon).", "r²SCAN+rVV10 relaxation in our DFT code, 9 runs (251 atoms): 68 to 472 s each on 16 vCPUs (AMD EPYC, Intel Xeon).", "HSE06 single point in our DFT code (252 atoms): 15 s on one H200.", "HSE06 relaxation in our DFT code, 5 runs (251 atoms): 12 to 25 s each on one H200.", "HSE06 relaxation in our DFT code, 7 runs (251 atoms): 215 to 2,709 s each on 16 vCPUs (AMD EPYC, AMD EPYC 9755, Intel Xeon).", "HSE06 search for a lower electronic state in our DFT code, 3 runs (251 atoms): 2,376 to 2,654 s each on 32 vCPUs (AMD EPYC 9755, Intel Xeon).", "r²SCAN+rVV10 search for a lower electronic state in our DFT code, 4 runs (251 atoms): 381 to 1,361 s each on 16 vCPUs (AMD EPYC, AMD EPYC 9755, Intel Xeon 6975P-C, Intel Xeon Platinum 8259CL).", "screened hybrid single point in our DFT code (252 atoms): 31 s on one H200.", "screened hybrid single point with a search for a lower electronic state in our DFT code, 4 runs (251 atoms): 52 to 179 s each on one H100.", "rev-vdW-DF2 single point in our DFT code (252 atoms): 52 s on 16 vCPUs (AMD EPYC).", "rev-vdW-DF2 relaxation with a search for a lower electronic state in our DFT code, 4 runs (251 atoms): 98 to 583 s each on 16 vCPUs (AMD EPYC, Intel Xeon).", "r²SCAN+rVV10 spin–orbit single point in our DFT code (252 atoms): 25 s on one H200.", "r²SCAN+rVV10 spin–orbit single point with a search for a lower electronic state in our DFT code, 4 runs (251 atoms): 26 to 65 s each on one H100.", "HSE06 search for a lower electronic state in our DFT code (251 atoms): 72 s on one H100."]}